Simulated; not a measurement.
{"formula": "Cu2InO4", "space_group": "I4_1/a", "property": "band gap", "method": {"name": "HSE06, without phonons or spin–orbit coupling", "program": "dft", "known_error": "In our tests on nine magnetic oxides of copper, HSE06's gap was always wider than the measured one, by 1.4 eV on average."}, "notes": ["HSE06 can hold up moments and open a false gap in a compound of more than divalent copper that is really a metal.", "HSE06 with spin–orbit coupling isn't set up here for magnets.", "Spin–orbit coupling, which is left out, may change this gap.", "Coordinates of k are in the reciprocal axes of the conventional cell.", "The remaining notes are on the crystal's structure and ground state.", "r²SCAN can choose the wrong magnetic order, or give one to a crystal that really has none."], "caution": "The crystal's structure or ground state is in some doubt; see the notes after the results.", "structure": {"origin_choice": 2, "cell": {"a": 5.503, "c": 9.536}, "sites": [["Cu", "8c", 0, 0, 0], ["In", "4b", 0, 0.25, 0.625], ["O", "16f", 0.1557, 0.0484, 0.8258]], "relaxed_in": "r²SCAN", "starting_structure": "a calculated one, made by putting other elements into a structure from the Materials Project or the Crystallography Open Database and relaxing it with the learned potential PET-OMat"}, "values": {"band_gap_eV": 1.74, "gap_type": "indirect", "valence_top_at": "zone-boundary point k = (0.5, 0.5, 0)", "conduction_bottom_at": "zone-boundary point k = (0.5, 0, 0.5)", "least_direct_gap_eV": 1.83, "least_direct_gap_at": "zone-boundary point k = (0.5, 0, 0.5)", "band_gap_with_spin_orbit_eV": null, "sizes_of_the_largest_moments_within_atomic_spheres_μB": {"Cu": 0.69}}, "ground_state": {"method": "r²SCAN", "program": "dft", "energy_above_hull_meV_per_atom": 2, "band_gap_eV": 0.3, "magnetic_order": "antiferromagnetic"}, "notes_on_the_results": {"notes": ["The remaining notes are on the crystal's structure and ground state.", "In its magnetic order, a distortion strains the crystal by up to 1.8% and shifts atoms by up to 0.04 Å, which is averaged out in the structure that is given."]}, "run_times": {"this_property": ["HSE06 single point with band energies (14 atoms, 60 k-points, bands at 6 k-points, spin-polarised): 2.5 min on 16 vCPUs (AMD EPYC)."]}}